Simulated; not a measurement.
{"formula": "WCoP", "space_group": "P2_1/m", "property": "optical response and colour of a metal", "method": {"name": "r²SCAN", "program": "dft", "known_error": "In our tests on 21 metals, its reflectance near 633 nm missed the measured one by 4 percentage points in the median, but by 19 to 28 in copper, TiN and AuAl₂, and in an earlier test by 38 in VN."}, "notes": ["The spectrum is that of independent particles, without local fields or spin–orbit coupling. The free electrons' damping isn't calculated, but taken as 0.1 eV. The transitions between bands are smeared by 0.1 eV, and their lifetimes, which would smooth peaks and dips, are left out.", "A reflectance is a flat surface's at normal incidence, and the colour is that of its mirror reflection in daylight. They and ε are means over polarisations. The film is free-standing and has that mean ε, and the sunlight is AM1.5G. The sphere is far smaller than the wavelength, and a value for a range is a mean over photon energy.", "The lowest plasmon is taken as the first energy at which ε₁ rises through zero with an ε₂ under 2, or under 5 if that zero is sharp.", "The remaining notes are on the crystal's structure and ground state.", "r²SCAN puts the magnetic metals Cr, Fe and Co too low in energy beside many of their compounds, so one that has been made can seem unstable, most of all where that element is among its competing phases."], "caution": "The crystal's structure or ground state is in some doubt; see the notes after the results.", "structure": {"cell": {"a": 5.792, "b": 3.759, "c": 9.912, "beta": 90.13}, "sites": [["W", "2e", 0.0324, 0.25, 0.2153], ["W", "2e", 0.5364, 0.25, 0.1158], ["W", "2e", 0.6465, 0.25, 0.4156], ["Co", "2e", 0.0164, 0.25, 0.5867], ["Co", "2e", 0.1391, 0.25, 0.9558], ["Co", "2e", 0.637, 0.25, 0.7104], ["P", "2e", 0.2412, 0.25, 0.415], ["P", "2e", 0.2712, 0.25, 0.7485], ["P", "2e", 0.7648, 0.25, 0.9183]], "relaxed_in": "r²SCAN", "starting_structure": "a calculated one from the Alexandria database"}, "values": {"unscreened_plasma_energy_of_free_electrons_eV": 1.87, "least_unscreened_plasma_energy_over_polarisations_eV": 1.52, "polarisation_of_plasmon_and_onset": "in the direction in which the crystal conducts best", "lowest_plasmon_eV": null, "interband_onset_eV": null, "reflectance_percent": {"450 nm": 51, "550 nm": 52, "633 nm": 53, "650 nm": 52}, "permittivity_at_633_nm": {"ε1": 8.6, "ε2": 25}, "interband_ε2": {"0.5 eV": 59, "0.75 eV": 49, "1 eV": 41, "1.25 eV": 31, "1.5 eV": 26, "2 eV": 25, "3 eV": 17, "5 eV": 12}, "colour_CIELAB": {"L*": 77, "a*": 0, "b*": 2, "C*": 2}, "sunlight_absorbed_by_an_opaque_piece_percent": 45, "daylight_through_a_10_nm_film_percent": 19, "width_of_hyperbolic_range_eV": 0.0, "absorption_of_a_small_sphere_in_water_um2_per_um3": {"400 to 700 nm": 11, "700 to 1350 nm": 4.1}, "mean_interband_ε2_from_800_to_2500_nm": 40}, "ground_state": {"method": "r²SCAN", "program": "dft", "energy_above_hull_meV_per_atom": 22, "magnetic_order": "none"}, "notes_on_the_results": {"notes": ["The free electrons' plasma energy is 1.87 eV (2.4 along b, 1.6 nearly perpendicular to the ab plane and 1.5 at 5° from a). The plasmon is given for light polarised in the direction in which the crystal conducts best. That polarisation's ε₁ first rises through zero at 0.33 eV, but with an ε₂ of 75 that is too damped to count as a plasmon. That polarisation has no plasmon up to 24 eV.", "For light polarised in the direction in which the crystal conducts best, the ε₂ of the transitions between bands is already over 1 at 0.3 eV, the lowest energy that is looked at, so no onset is given.", "At 633 nm, depending on the polarisation, the reflectance runs from 49 to 58%, a contrast of 9 points.", "The absorption of a small sphere of it in water has no strong, clear peak between 0.5 and 5 eV, but rises to 38 μm² per μm³ by 5 eV. The sphere's plasmon needs ε₁ near −3.5 and a small ε₂.", "From 4.34 eV to 5.85 eV, ε₁ is negative for one polarisation and positive for another, and that is the widest of several such stretches. But to count as hyperbolic it has to be larger in size than ε₂ in both, and no such range is 0.05 eV wide. Within that stretch it comes nearest at 5.20 eV, where ε is −0.70 + 11i at 6° from a and 4.1 + 12i along b.", "The remaining notes are on the crystal's structure and ground state.", "Another structure of this formula, one from the Materials Project in space group Pnma, lies 14 meV per atom below the crystal."]}, "run_times": {"this_property": ["r²SCAN single point with independent-particle optics (18 atoms, 288 k-points, 144-point k-mesh for the optics, 239 bands, k·p interpolation between the k-points): 73 s on 16 vCPUs (Intel Xeon)."]}}